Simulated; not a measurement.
{"series": "added X (12.4 per nm², or 3/2 for each (1×1) cell of the unreconstructed face), on bare Mo(211)", "what_changes": "the halogen X", "about": "These values are gathered from the members' own records, and the series may have further members that aren't given here. A pair of members is compared in the methods that have both. The methods disagree on it if two put it in opposite orders, each by more than any stated margin, and it's otherwise too close to tell if one is within that margin. Signs are counted likewise. A percentage is null where the mean size is within the margin. Agreement between methods doesn't show that they're right.", "quantities": [{"quantity": "the mean energy of 1/2 X₂(g) → X(surface), in eV", "methods_and_checks": ["r²SCAN+rVV10, on the lowest structures that a search on learned potentials and DFT's relaxations found. A mean or a change counts from the starting surface. RPBE and rev-vdW-DF2 are single points on the r²SCAN+rVV10 structures and lattice, and of those only rev-vdW-DF2 has dispersion. The cell keeps the untreated lattice, so a modified layer can be strained. Energies have no zero-point, thermal or spin–orbit terms, and none is a barrier. Against measurements, r²SCAN+rVV10 overbound atoms on metals by a mean 12% of their bonds (28% for halogens), where RPBE erred by 5%, and its shifts of levels were off by 38%. Both missed our marks."], "members": [{"member": "F", "note": "The added atoms lie on the surface, and break none of its back bonds. Its own record lists a doubt.", "r²SCAN+rVV10": -4.45, "RPBE": -3.77, "rev-vdW-DF2": -4.14}, {"member": "Cl", "note": "The added atoms lie on the surface, and break none of its back bonds. Its own record lists a doubt.", "r²SCAN+rVV10": -2.79, "RPBE": -1.93, "rev-vdW-DF2": -2.54}, {"member": "Br", "note": "Back bonds broken in the cell: 5. Added atoms that lie beneath a neighbour: 1. Atoms other than H, N, O, S and halogens that lie over 1.2 Å from the starting places that they best match: 1 Mo (up to 7.5 Å; 1 lifted by over 1.5 Å, and at most 5.2). A lifted Mo is in a nearly free MoBr₄ molecule, as its one bond to the rest is 3.02 Å long, against 2.39 for its shortest. Its own record lists a doubt.", "r²SCAN+rVV10": -2.19, "RPBE": -1.54, "rev-vdW-DF2": -1.95}], "agreement": {"margin": 0.03, "all methods": {"on_each_member's_sign": {"agree": 3, "disagree": 0}, "on_each_pair's_order": {"agree": 3, "disagree": 0}}, "RPBE against r²SCAN+rVV10": {"on_each_member's_sign": {"agree": 3, "disagree": 0}, "on_each_pair's_order": {"agree": 3, "disagree": 0}, "mean_difference": 0.73, "mean_absolute_difference_as_percent_of_the_mean_size": 23.2, "mean_absolute_difference_in_changes_between_members_as_percent_of_their_mean_size": 9.3}, "rev-vdW-DF2 against r²SCAN+rVV10": {"on_each_member's_sign": {"agree": 3, "disagree": 0}, "on_each_pair's_order": {"agree": 3, "disagree": 0}, "mean_difference": 0.267, "mean_absolute_difference_as_percent_of_the_mean_size": 8.5, "mean_absolute_difference_in_changes_between_members_as_percent_of_their_mean_size": 3.1}}}, {"quantity": "the change of the work function, in eV", "methods_and_checks": [{"for": ["F", "Cl"], "about": "r²SCAN+rVV10, on the lowest structures that a search on learned potentials and DFT's relaxations found. A mean or a change counts from the starting surface. RPBE and rev-vdW-DF2 are single points on the r²SCAN+rVV10 structures and lattice, and of those only rev-vdW-DF2 has dispersion. The cell keeps the untreated lattice, so a modified layer can be strained. Energies have no zero-point, thermal or spin–orbit terms, and none is a barrier. Against measurements, r²SCAN+rVV10 overbound atoms on metals by a mean 12% of their bonds (28% for halogens), where RPBE erred by 5%, and its shifts of levels were off by 38%. Both missed our marks."}, {"for": ["Br"], "about": "r²SCAN+rVV10, on the lowest structures that a search on learned potentials and DFT's relaxations found. A mean or a change counts from the starting surface. RPBE and rev-vdW-DF2 are single points on the r²SCAN+rVV10 structures and lattice, and of those only rev-vdW-DF2 has dispersion. The cell keeps the untreated lattice, so a modified layer can be strained. Energies have no zero-point, thermal or spin–orbit terms, and none is a barrier. Against measurements, r²SCAN+rVV10 overbound atoms on metals by a mean 12% of their bonds (28% for halogens), where RPBE erred by 5%, and its shifts of levels were off by 38%. Both missed our marks. A rebuilt layer's shift of levels depends on the structure that its search ended in, which all the methods share. In 76 such layers a second search moved it by a mean 22% (0.24 eV) in r²SCAN+rVV10, and by up to 2 eV, with a change of sign. It moved 78 plain overlayers' shifts by a mean 4%, and seven of those by 0.05 to 0.5 eV."}], "members": [{"member": "F", "note": "Its own record lists a doubt.", "r²SCAN+rVV10": 1.77, "RPBE": 1.71, "rev-vdW-DF2": 1.67}, {"member": "Cl", "note": "Its own record lists a doubt.", "r²SCAN+rVV10": 0.91, "RPBE": 0.89, "rev-vdW-DF2": 0.79}, {"member": "Br", "note": "Its own record lists a doubt.", "r²SCAN+rVV10": 1.28, "RPBE": 1.28, "rev-vdW-DF2": 1.08}], "agreement": {"margin": 0.03, "all methods": {"on_each_member's_sign": {"agree": 3, "disagree": 0}, "on_each_pair's_order": {"agree": 3, "disagree": 0}}, "RPBE against r²SCAN+rVV10": {"on_each_member's_sign": {"agree": 3, "disagree": 0}, "on_each_pair's_order": {"agree": 3, "disagree": 0}, "mean_difference": -0.0267, "mean_absolute_difference_as_percent_of_the_mean_size": 2.0, "mean_absolute_difference_in_changes_between_members_as_percent_of_their_mean_size": 7.0}, "rev-vdW-DF2 against r²SCAN+rVV10": {"on_each_member's_sign": {"agree": 3, "disagree": 0}, "on_each_pair's_order": {"agree": 3, "disagree": 0}, "mean_difference": -0.14, "mean_absolute_difference_as_percent_of_the_mean_size": 10.6, "mean_absolute_difference_in_changes_between_members_as_percent_of_their_mean_size": 11.6}}}, {"quantity": "the energy to take off Mo(g), in eV", "methods_and_checks": ["r²SCAN+rVV10. Each value is one local removal from the lowest structure that a search found, with ligands from within 5 Å. What stays behind was only relaxed, so a value is an upper bound, and can jump by several eV between members with the atom that was within reach and how well its hole heals. All the methods share those structures, so their agreement doesn't make such a jump a trend in etching. None has been checked against a measurement. RPBE and rev-vdW-DF2 are single points on the r²SCAN+rVV10 structures and lattice, and of those only rev-vdW-DF2 has dispersion. The cell keeps the untreated lattice, so a modified layer can be strained. Energies have no zero-point, thermal or spin–orbit terms, and none is a barrier."], "members": [{"member": "F", "note": "Bonds cut: 5 Mo–Mo and 3 Mo–F. Its own record lists a doubt.", "r²SCAN+rVV10": 7.73, "RPBE": 6.86, "rev-vdW-DF2": 8.21}, {"member": "Cl", "note": "Bonds cut: 5 Mo–Mo and 3 Mo–Cl. Its own record lists a doubt.", "r²SCAN+rVV10": 7.7, "RPBE": 6.87, "rev-vdW-DF2": 8.22}], "agreement": {"margin": 0.03, "all methods": {"on_each_member's_sign": {"agree": 2, "disagree": 0}, "on_each_pair's_order": {"agree": 0, "disagree": 0, "too_close_to_tell": 1}}, "RPBE against r²SCAN+rVV10": {"on_each_member's_sign": {"agree": 2, "disagree": 0}, "on_each_pair's_order": {"agree": 0, "disagree": 0, "too_close_to_tell": 1}, "mean_difference": -0.85, "mean_absolute_difference_as_percent_of_the_mean_size": 11.0, "mean_absolute_difference_in_changes_between_members_as_percent_of_their_mean_size": 133.3}, "rev-vdW-DF2 against r²SCAN+rVV10": {"on_each_member's_sign": {"agree": 2, "disagree": 0}, "on_each_pair's_order": {"agree": 0, "disagree": 0, "too_close_to_tell": 1}, "mean_difference": 0.5, "mean_absolute_difference_as_percent_of_the_mean_size": 6.5, "mean_absolute_difference_in_changes_between_members_as_percent_of_their_mean_size": 133.3}}}, {"quantity": "the energy to take off MoX₄(g), in eV", "methods_and_checks": ["r²SCAN+rVV10. Each value is one local removal from the lowest structure that a search found, with ligands from within 5 Å. What stays behind was only relaxed, so a value is an upper bound, and can jump by several eV between members with the atom that was within reach and how well its hole heals. All the methods share those structures, so their agreement doesn't make such a jump a trend in etching. None has been checked against a measurement. RPBE and rev-vdW-DF2 are single points on the r²SCAN+rVV10 structures and lattice, and of those only rev-vdW-DF2 has dispersion. The cell keeps the untreated lattice, so a modified layer can be strained. Energies have no zero-point, thermal or spin–orbit terms, and none is a barrier."], "members": [{"member": "F", "note": "Bonds cut: 5 Mo–Mo and 10 Mo–F. It had 3 of its 4 ligands, but by the net change it left 1 of those behind, and took 2 from other atoms. With the rest in its lowest known form it would be 5.87 eV in r²SCAN+rVV10. Its own record lists a doubt.", "r²SCAN+rVV10": 6.0, "RPBE": 2.9, "rev-vdW-DF2": 5.3}, {"member": "Cl", "note": "Bonds cut: 5 Mo–Mo and 11 Mo–Cl. It had 3 of its 4 ligands, but by the net change it left 1 of those behind, and took 2 from other atoms. With the rest in its lowest known form it would be 3.87 eV in r²SCAN+rVV10. Its own record lists a doubt.", "r²SCAN+rVV10": 4.42, "RPBE": 0.17, "rev-vdW-DF2": 4.23}, {"member": "Br", "note": "Bonds cut: 1 Mo–Br. It had 4 of its 4 ligands already. Its own record lists a doubt.", "r²SCAN+rVV10": 0.57, "RPBE": -0.53, "rev-vdW-DF2": 0.46}], "agreement": {"margin": 0.03, "all methods": {"on_each_member's_sign": {"agree": 2, "disagree": 1}, "on_each_pair's_order": {"agree": 3, "disagree": 0}}, "RPBE against r²SCAN+rVV10": {"on_each_member's_sign": {"agree": 2, "disagree": 1}, "on_each_pair's_order": {"agree": 3, "disagree": 0}, "mean_difference": -2.82, "mean_absolute_difference_as_percent_of_the_mean_size": 76.9, "mean_absolute_difference_in_changes_between_members_as_percent_of_their_mean_size": 58.0}, "rev-vdW-DF2 against r²SCAN+rVV10": {"on_each_member's_sign": {"agree": 3, "disagree": 0}, "on_each_pair's_order": {"agree": 3, "disagree": 0}, "mean_difference": -0.333, "mean_absolute_difference_as_percent_of_the_mean_size": 9.1, "mean_absolute_difference_in_changes_between_members_as_percent_of_their_mean_size": 10.9}}}, {"quantity": "the energy to take off MoX₅(g), in eV", "methods_and_checks": ["r²SCAN+rVV10. Each value is one local removal from the lowest structure that a search found, with ligands from within 5 Å. What stays behind was only relaxed, so a value is an upper bound, and can jump by several eV between members with the atom that was within reach and how well its hole heals. All the methods share those structures, so their agreement doesn't make such a jump a trend in etching. None has been checked against a measurement. RPBE and rev-vdW-DF2 are single points on the r²SCAN+rVV10 structures and lattice, and of those only rev-vdW-DF2 has dispersion. The cell keeps the untreated lattice, so a modified layer can be strained. Energies have no zero-point, thermal or spin–orbit terms, and none is a barrier."], "members": [{"member": "Cl", "note": "Bonds cut: 5 Mo–Mo and 11 Mo–Cl. It had 3 of its 5 ligands, and took 2 from other atoms. Its own record lists a doubt.", "r²SCAN+rVV10": 7.98, "RPBE": 3.35, "rev-vdW-DF2": 7.28}, {"member": "Br", "note": "Bonds cut: 2 Mo–Br. It had 5 of its 5 ligands already. With the rest in its lowest known form it would be 2.26 eV in r²SCAN+rVV10, by a run with a doubt. Its own record lists a doubt.", "r²SCAN+rVV10": 2.6, "RPBE": 0.53, "rev-vdW-DF2": 2.03}], "agreement": {"margin": 0.03, "all methods": {"on_each_member's_sign": {"agree": 2, "disagree": 0}, "on_each_pair's_order": {"agree": 1, "disagree": 0}}, "RPBE against r²SCAN+rVV10": {"on_each_member's_sign": {"agree": 2, "disagree": 0}, "on_each_pair's_order": {"agree": 1, "disagree": 0}, "mean_difference": -3.35, "mean_absolute_difference_as_percent_of_the_mean_size": 63.3, "mean_absolute_difference_in_changes_between_members_as_percent_of_their_mean_size": 47.6}, "rev-vdW-DF2 against r²SCAN+rVV10": {"on_each_member's_sign": {"agree": 2, "disagree": 0}, "on_each_pair's_order": {"agree": 1, "disagree": 0}, "mean_difference": -0.635, "mean_absolute_difference_as_percent_of_the_mean_size": 12.0, "mean_absolute_difference_in_changes_between_members_as_percent_of_their_mean_size": 2.4}}}]}